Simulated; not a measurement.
{"formula": "Cs2MgU2S6", "space_group": "C2/m", "property": "relaxed structure and formation energy", "method": {"name": "r²SCAN+rVV10", "program": "dft", "known_error": "On compounds of Pa to Cm in our tests, with or without rVV10, it missed over 50 measured formation enthalpies by 0.07 to 0.08 eV per atom and 147 volumes by 2.2% on average. Its competing phases and elements may have used any of our builds. Put on one zero, their energies agreed within 0.13 meV per atom in nine of ten, but about one magnetic run in fifty ended in another state."}, "notes": ["A learned potential took the relaxation's first steps, and DFT finished it. No distortion of lower symmetry was looked for, except any that an order of spins or orbitals brings, so the crystal may be unstable against one.", "The values with spin–orbit coupling rest on a further run, with no atom moved and the spins started along c. All the others leave it out. With Pa to Cm we haven't tested the coupling's effect on the formation energy against measurement, and it can differ much between functionals and between programs.", "The hull is built from a list of measured and predicted phases of these elements, in the same method. Most of those were relaxed by a learned potential and then loosely by DFT, which in a few left the potential's cell as it was.", "In our tests the cohesive energies of Th to Cm missed by up to 1 eV per atom.", "A label such as S1 counts that element's sites, in the structure's order.", "The formation energy is relative to bcc Cs, hcp Mg, α-U and orthorhombic S₈.", "Our list of phases has no other structure of this formula, so none was compared.", "A partly filled 5f shell has several states in r²SCAN, and a calculation can end in one that is up to 0.1 eV per atom above the lowest, with another gap and another ranking of the magnetic orders.", "The moments on uranium are the spins alone, without the orbital moment, which opposes the spin and is usually as large or larger. The real moments on uranium, and their order, may be quite different, or they may vanish.", "Uranium has no stable isotope, so this crystal is radioactive.", "r²SCAN+rVV10 can give a metal moments that are too large, or that the real one lacks, and can choose the wrong order."], "caution": "Some of these results are doubtful; see the notes after them.", "structure": {"cell": {"a": 6.86, "b": 11.878, "c": 8.47, "beta": 105.4}, "sites": [["Cs", "4g", 0, 0.1641, 0], ["Mg", "2c", 0, 0, 0.5], ["U", "4h", 0, 0.3341, 0.5], ["S", "4i", 0.2713, 0, 0.3262], ["S", "8j", 0.2243, 0.1673, 0.6774]], "relaxed_in": "r²SCAN+rVV10", "before_relaxation": {"source": "a calculated one from the Alexandria database", "space_group": "C2/m", "cell": {"a": 6.88, "b": 11.94, "c": 8.543, "beta": 105.07}, "sites": [["Cs", "4g", 0, 0.1643, 0], ["Mg", "2c", 0, 0, 0.5], ["U", "4h", 0, 0.334, 0.5], ["S", "4i", 0.2733, 0, 0.3273], ["S", "8j", 0.2233, 0.1679, 0.6746]]}}, "values": {"formation_energy_eV_per_atom": -1.724, "energy_above_hull_meV_per_atom": 26, "cohesive_energy_eV_per_atom": 4.8, "band_gap_eV": 0.0, "states_at_fermi_level_per_eV_per_atom": 0.2, "unenhanced_sommerfeld_coefficient_mJ_per_K2_per_mol_of_atoms": 0.46, "density_g_per_cm3": 4.78, "volume_Å3_per_atom": 30.24, "magnetic_order": "ferromagnetic", "kind_of_order_is_decided_in_this_method": false, "net_moment_μB_per_formula_unit": 4.0, "formation_energy_with_spin_orbit_eV_per_atom": -1.73, "band_gap_with_spin_orbit_eV": 0.0, "states_at_fermi_level_with_spin_orbit_per_eV_per_atom": 0.22, "dimensions_of_bonding": 3, "is_polar": false, "nearest_neighbours_Å": {"Mg–S": 2.66, "U–S": 2.7, "Cs–S": 3.47}, "neighbours": {"Cs": "6 S (2 at 3.47, 2 at 3.49 and 2 at 3.51 Å)", "Mg": "6 S (2 at 2.66 and 4 at 2.71 Å) [MgS₆ octahedron, angles 86 to 94°]", "U": "6 S (2 at 2.70 and 4 at 2.71 Å) [US₆ octahedron, angles 85 to 95°]", "S1": "1 Mg at 2.66 Å, 2 U at 2.70 Å and 2 Cs at 3.49 Å", "S2": "2 U at 2.71 Å, 1 Mg at 2.71 Å and 2 Cs at 3.47 and 3.51 Å"}, "shortest_distances_of_other_pairs_Å": {"Cs–Cs": 3.9, "U–U": 3.94, "Mg–U": 3.96}, "lowest_mixture_of_other_formulas": [{"formula": "Cs2U2S5", "space_group": "Cmce", "share_of_atoms": 0.818, "formation_energy_eV_per_atom": -1.762, "structure_is_from": "Alexandria"}, {"formula": "MgS", "space_group": "Fm-3m", "share_of_atoms": 0.182, "formation_energy_eV_per_atom": -1.699, "structure_is_from": "the Materials Project"}], "energy_above_that_mixture_meV_per_atom": 26}, "notes_on_the_results": {"notes": ["The states at the Fermi level are averaged over about 0.1 eV. Its bands overlap so little that this average may be what gives it most of them, so they and the Sommerfeld coefficient are only rough.", "Through its 6 S, Mg shares edges with 6 U. Through its 6 S, U shares edges with 3 Mg and 3 U. That count leaves out Cs.", "The relaxed crystal is itself among the listed phases, one from Alexandria.", "The magnetic order is undecided, since the lowest states are too close to rank with confidence.", "Any gap is under 0.05 eV, as the valence and conduction bands touch or nearly do. They are at most 0.01 eV apart. r²SCAN puts the filled 5f levels of uranium too high and the empty ones too low, which can close a gap, and then makes its magnetic order unreliable.", "With spin–orbit coupling any gap is at most 0.03 eV.", "Its bands, in r²SCAN+rVV10, touch or overlap only slightly, and that functional can close a real gap."]}, "run_times": {"relaxation_and_ground_state": ["The learned potential PET-OMat, first guess at the structure, which DFT may not use (11 atoms): 8 s on 4 vCPUs (AMD EPYC).", "r²SCAN+rVV10 single point, 2 runs (11 atoms): 13 s (100 k-points, light settings) and 19 s (30 k-points, spin-polarised) on 4 vCPUs (AMD EPYC).", "r²SCAN+rVV10 single point, 24 runs (spin-polarised): from 9 s (11 atoms, 100 k-points, light settings) to 5.0 min (44 atoms, 96 k-points) on 16 vCPUs, summing to 14 min.", "r²SCAN+rVV10 relaxation, 3 runs (spin-polarised, 6 steps): from 3.2 min (22 atoms, 36 k-points) to 14 min (44 atoms, 18 k-points) on 16 vCPUs, summing to 21 min.", "r²SCAN+rVV10 single point with band energies, 4 runs (11 atoms, 384 k-points, spin-polarised): from 28 s (bands at 43 k-points) to 48 s (bands at 218 k-points) on 16 vCPUs (AMD EPYC), summing to 2.4 min.", "r²SCAN+rVV10 single point with density of states (11 atoms, 63 k-points, 504-point k-mesh for the density of states, spin-polarised): 50 s on 16 vCPUs (AMD EPYC).", "r²SCAN+rVV10+SOC single point with density of states (11 atoms, 63 k-points, 504-point k-mesh for the density of states): 5.6 min on 16 vCPUs (AMD EPYC).", "r²SCAN+rVV10+SOC single point with band energies (11 atoms, 63 k-points, bands at 18 k-points): 39 s on 16 vCPUs (AMD EPYC).", "Together these used 12 vCPU-hours."]}}